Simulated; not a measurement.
{"series": "The residual resistivity of amorphous Ta–Ti–N with Ta:Ti about 3:2", "what_changes": "the share of N", "about": "These values are gathered from the members' own records, and the series may have further members that aren't given here. A pair of members is compared in the methods that have both. The methods disagree on it if two put it in opposite orders, each by more than any stated margin, and it's otherwise too close to tell if one is within that margin. Signs are counted likewise. A percentage is null where the mean size is within the margin. Agreement between methods doesn't show that they're right.", "quantities": [{"quantity": "the residual resistivity, in µΩ·cm", "methods_and_checks": ["The Kubo–Greenwood formula on plane-wave DFT in VASP, with our own extrapolation from an added scattering rate η to none, in three glasses of about 140 atoms that a learned potential quenched, with their atoms at rest after relaxations by a learned potential and then PBEsol. The cells' scatter leaves a value unsure by several per cent or more, in all the methods alike, so close members' order is unsure. We haven't tested the size of the glass's cell, or the speed of its quench. This method missed its lab check on glasses. r²SCAN (or PBEsol, for one with moments) was off by a factor of 1.5 on average, where our limit for passing is 1.35, against the measured resistivities of 14 amorphous alloys of transition metals with Si, Al or N. It was too low for 12 of them, and sevenfold too low for the richest in Si. It also put two of Ti with Si in the wrong order, among three pairs that differ only in composition. All were of two elements, only one had N, and none had Cu, Ru, Rh, Ir, B, C, O or two transition metals."], "members": [{"member": "10.0 at.% N", "r²SCAN": 152.0, "PBEsol": 139.0, "LDA": 135.0}, {"member": "25.0 at.% N", "note": "A glass began to crystallise in its first quench, and was cooled again faster.", "r²SCAN": 194.0, "PBEsol": 180.0, "LDA": 176.0}, {"member": "40.0 at.% N", "note": "A glass has some crystalline order, by its bonds' orientations or its Bragg peaks.", "r²SCAN": 237.0, "PBEsol": 220.0, "LDA": 216.0}], "agreement": {"margin": 10.0, "all methods": {"on_each_member's_sign": {"agree": 3, "disagree": 0}, "on_each_pair's_order": {"agree": 3, "disagree": 0}}, "PBEsol against r²SCAN": {"on_each_member's_sign": {"agree": 3, "disagree": 0}, "on_each_pair's_order": {"agree": 3, "disagree": 0}, "mean_difference": -14.7, "mean_absolute_difference_as_percent_of_the_mean_size": 7.5, "mean_absolute_difference_in_changes_between_members_as_percent_of_their_mean_size": 4.7}, "LDA against r²SCAN": {"on_each_member's_sign": {"agree": 3, "disagree": 0}, "on_each_pair's_order": {"agree": 3, "disagree": 0}, "mean_difference": -18.7, "mean_absolute_difference_as_percent_of_the_mean_size": 9.6, "mean_absolute_difference_in_changes_between_members_as_percent_of_their_mean_size": 4.7}}}]}